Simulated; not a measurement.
{"formula": "Ag3Te2Se", "space_group": "Immm", "property": "electric field gradients and quadrupole couplings", "method": {"name": "r²SCAN", "program": "dft", "known_error": "In our tests on 74 crystals, 83 quadrupole couplings of various elements lay typically 10% from the measured ones, and within 25% four times in five, though small ones can be far off."}, "notes": ["Spin–orbit coupling is left out, which can move the gradients at and beside Te. In our tests it moved some heavy elements' by next to nothing, and Bi's in Bi₂Se₃ by over half."], "caution": "Some of these results are doubtful; see the notes after them.", "values": {"sites": null}, "structure": {"cell": {"a": 4.013, "b": 5.736, "c": 12.157}, "sites": [["Ag", "2a", 0, 0, 0], ["Ag", "4i", 0, 0, 0.3441], ["Te", "4j", 0.5, 0, 0.1669], ["Se", "2d", 0.5, 0, 0.5]], "relaxed_in": "r²SCAN", "starting_structure": "a calculated one from the Alexandria database"}, "ground_state": {"method": "r²SCAN", "program": "dft", "energy_above_hull_meV_per_atom": 63, "magnetic_order": "none"}, "notes_on_the_results": {"notes": ["The gradients are for atoms at rest. Vzz is the tensor's principal value of largest size, in 10²¹ V/m², and η its asymmetry. A site's number counts its element's sites in the structure's order. None is given as a value, since a gradient at Ag didn't settle.", "The gradient at Ag1 didn't settle, since its Vzz of about +0.31 changes by 0.32 on a coarser mesh of k-points.", "The gradient at Ag2 didn't settle, since its Vzz of about +0.42 changes by 0.15 on a coarser mesh of k-points.", "Vzz at other sites: Te −2.58, Se −1.60. Vzz at Se is unsure, since it changes much with the k-points.", "At another element's site that isn't called unsure, a coarser mesh of k-points may change the gradient by up to a quarter, or by 0.04 × 10²¹ V/m² where it is small."]}, "run_times": {"this_property": ["r²SCAN single point with electric field gradients, 2 runs (6 atoms): 11 s (1,536 k-points) and 13 s (3,000 k-points) on 16 vCPUs (AMD EPYC)."]}}